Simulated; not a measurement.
{"material": "amorphous Al₈₀Mg₁₅Si₅ oxide", "family": "amorphous high-κ oxides", "design": {"base": "Al", "second": "Si", "second_percent": 5, "third": "Mg", "third_percent": 15, "fourth": null, "fourth_percent": 0, "nitrogen": 0}, "nominal_atomic_percent": {"Al": 32.65, "Mg": 6.12, "O": 59.18, "Si": 2.04}, "method": "One cell of this glass, which learned potentials quenched from the melt and DFT then relaxed. One cell's values scatter about the glass's. Springs kept the hot anions from pairing. So fast a quench leaves more disorder than a real glass has, and the composition may really crystallise or unmix. VASP then calculated the cells in r²SCAN+rVV10 at one k-point, without spin. A cell counts as relaxed if no force is over 0.15 eV/Å. A learned potential proposes how the ions follow a strain or a field, and directions in which it slides are pinned. That can leave one cell's modulus a fifth too high. The moduli are Voigt's averages, an upper bound. Neighbours are counted within 1.32 times the cation's usual distance to its three nearest anions, and their means are over the cations. The mean bond length averages each kind of bond's median. The formation energy is from the elements' crystals and molecules, whose runs had their own cutoff and k-meshes, with no correction. The electrons' responses are plain r²SCAN's. The spectrum is of independent electrons on a finer mesh, with the empty bands raised by HSE06's shift. Tauc's line is fitted where α is 30,000 to 200,000 per cm, and no gap is given where it ends well below the cells' lowest transitions. The index is at 633 nm, from ε∞ in a finite field, with that spectrum's dispersion.", "check_against_measurements": {"summary": "Against measurements on dense films and bulk glasses of oxides and oxynitrides, this method's mean error, and its root-mean-square error in a change, were: density 1% low and 5% (45 cases); Young's modulus 18% low and 21% (29 cases); index 1% high and 3% (34 cases); dielectric constant κ 3% low and 37% (76 cases); Tauc gap 13% low and 23% (31 cases, and 1 with no value). Over amorphous materials of all sorts, they were 1% high and 2% for 50 bond lengths, and 1% high and 13% for 53 coordination numbers. No formation energy or thermal conductivity was compared.", "properties": {"density": {"bar": "met", "least_change_taken_as_resolved": "12%"}, "Young's modulus": {"bar": "missed, with an error in a change of 21% (23% among films), against a bar of 11% and 64% for predicting no change", "least_change_taken_as_resolved": "26%"}, "refractive index": {"bar": "missed, with an error in a change of 4.1% among films, against a bar of 3.5% and 19% for predicting no change", "least_change_taken_as_resolved": "7%"}, "dielectric constant κ": {"bar": "missed, with an error in a change of 37% (45% among films), against a bar of 15% and 90% for predicting no change", "least_change_taken_as_resolved": "57%"}, "Tauc gap": {"bar": "missed, with an error in a change of 23%, against a bar of 9% and 39% for predicting no change", "least_change_taken_as_resolved": "26%"}, "mean bond length": {"bar": "missed, with an error in a change of 2.7% among films, against a bar of 2% and 22% for predicting no change", "least_change_taken_as_resolved": "4%"}, "mean coordination number": {"bar": "missed, with an error in a change of 13% (15% among films), against a bar of 10% and 69% for predicting no change", "least_change_taken_as_resolved": "17%"}}}, "atoms_in_the_cell": {"Al": 32, "Mg": 6, "O": 58, "Si": 2}, "density_g_per_cm3": 2.965, "youngs_modulus_gpa": 117.307, "mean_coordination": 4.375, "mean_bond_length_angstrom": 1.823, "formation_energy_ev_per_atom": -3.177, "static_dielectric_constant": 8.879, "refractive_index": 1.642, "tauc_gap_ev": 5.545, "bulk_modulus_gpa": 89.748, "shear_modulus_gpa": 45.746, "electronic_dielectric_constant": 2.658, "hse06_gap_between_levels_at_gamma_ev": 5.552, "failures": [], "structure_from_the_learned_potential": {"cubic_cell_side_angstrom": 10.389, "positions_angstrom": {"Al": [[9.513, 8.348, 7.643], [3.554, 2.698, 1.952], [0.126, 6.17, 1.623], [8.387, 0.161, 5.845], [2.791, 6.945, 4.926], [6.603, 9.378, 0.768], [1.392, 9.393, 5.945], [8.385, 4.078, 0.19], [6.34, 9.101, 6.97], [6.431, 10.242, 3.803], [4.114, 10.103, 9.113], [4.336, 0.417, 5.822], [7.753, 4.931, 3.183], [2.189, 4.989, 7.29], [5.682, 2.787, 4.01], [3.688, 7.751, 7.73], [9.318, 5.267, 7.649], [9.928, 0.437, 3.693], [5.998, 3.256, 9.986], [4.747, 3.388, 6.837], [3.536, 2.654, 9.378], [1.59, 4.682, 4.096], [6.091, 6.175, 0.911], [0.92, 4.58, 9.756], [5.764, 6.349, 6.013], [9.473, 10.179, 10.273], [0.053, 3.279, 1.97], [4.152, 9.845, 2.553], [1.767, 2.228, 6.072], [4.454, 5.613, 2.996], [8.45, 7.174, 9.933], [9.306, 2.202, 7.872]], "Mg": [[1.353, 8.337, 10.252], [7.601, 3.668, 6.171], [1.571, 0.929, 1.54], [3.225, 5.863, 10.068], [1.061, 0.584, 8.594], [7.876, 1.71, 1.829]], "O": [[8.628, 6.743, 8.246], [2.693, 5.878, 3.344], [4.993, 2.15, 5.58], [4.501, 10.062, 4.253], [8.13, 10.214, 0.983], [1.316, 6.11, 0.213], [1.427, 3.024, 4.576], [0.454, 7.849, 1.887], [6.305, 1.485, 3.062], [0.602, 5.148, 8.105], [5.091, 2.888, 8.486], [8.469, 3.829, 2.017], [0.409, 4.843, 2.75], [1.822, 5.594, 5.658], [8.608, 3.814, 8.326], [9.454, 0.933, 9.002], [6.691, 4.903, 10.221], [2.958, 1.054, 9.138], [5.469, 10.124, 10.131], [0.845, 10.232, 0.141], [8.085, 9.376, 7.286], [8.269, 10.309, 3.967], [8.295, 1.838, 6.464], [3.506, 0.958, 1.999], [9.067, 5.907, 0.569], [5.857, 9.281, 2.358], [2.519, 0.581, 6.017], [0.635, 2.226, 7.409], [4.483, 2.998, 0.478], [6.516, 10.182, 5.593], [4.56, 6.452, 4.73], [8.913, 5.148, 5.97], [9.56, 8.498, 9.632], [10.16, 3.578, 0.174], [9.841, 1.703, 2.468], [3.322, 6.077, 8.082], [1.559, 8.197, 4.375], [9.764, 7.617, 5.984], [8.837, 6.267, 3.655], [7.455, 2.507, 0.068], [6.906, 7.645, 0.271], [0.703, 9.222, 7.611], [3.194, 8.557, 9.228], [2.927, 8.669, 2.093], [5.863, 4.69, 6.595], [4.373, 6.078, 1.161], [1.83, 2.891, 1.66], [4.398, 3.718, 3.163], [5.434, 7.59, 7.284], [2.863, 8.194, 6.278], [2.514, 4.036, 9.4], [2.986, 3.434, 6.842], [10.275, 0.087, 5.415], [6.306, 5.746, 2.6], [4.813, 10.073, 7.435], [7.216, 7.147, 5.508], [0.962, 10.15, 2.962], [7.03, 3.83, 4.344]], "Si": [[8.731, 6.644, 5.226], [1.492, 8.642, 2.829]]}}, "structure_relaxed_by_dft": {"cubic_cell_side_angstrom": 10.374, "positions_angstrom": {"Al": [[9.505, 8.335, 7.627], [3.552, 2.693, 1.955], [0.113, 6.165, 1.624], [8.373, 0.164, 5.84], [2.788, 6.94, 4.915], [6.597, 9.356, 0.781], [1.398, 9.376, 5.943], [8.376, 4.064, 0.168], [6.324, 9.127, 7.001], [6.419, 10.216, 3.811], [4.097, 10.093, 9.119], [4.335, 0.419, 5.818], [7.749, 4.921, 3.166], [2.184, 4.986, 7.277], [5.676, 2.784, 4.009], [3.691, 7.739, 7.72], [9.31, 5.261, 7.632], [9.915, 0.437, 3.696], [5.986, 3.241, 9.965], [4.73, 3.389, 6.827], [3.521, 2.655, 9.372], [1.58, 4.68, 4.085], [6.079, 6.165, 0.908], [0.919, 4.583, 9.742], [5.766, 6.35, 6.001], [9.457, 10.159, 10.264], [0.05, 3.267, 1.96], [4.149, 9.82, 2.555], [1.754, 2.222, 6.062], [4.445, 5.616, 2.992], [8.429, 7.16, 9.907], [9.291, 2.201, 7.875]], "Mg": [[1.341, 8.312, 10.213], [7.59, 3.66, 6.157], [1.584, 0.919, 1.53], [3.224, 5.86, 10.051], [1.052, 0.584, 8.584], [7.859, 1.714, 1.828]], "O": [[8.613, 6.735, 8.219], [2.683, 5.88, 3.334], [4.988, 2.151, 5.575], [4.488, 10.038, 4.254], [8.116, 10.199, 0.99], [1.312, 6.119, 0.208], [1.417, 3.021, 4.566], [0.433, 7.843, 1.891], [6.295, 1.476, 3.065], [0.604, 5.153, 8.091], [5.072, 2.881, 8.472], [8.459, 3.817, 2.002], [0.418, 4.829, 2.729], [1.822, 5.588, 5.647], [8.599, 3.816, 8.329], [9.437, 0.924, 8.992], [6.676, 4.89, 10.207], [2.94, 1.054, 9.14], [5.456, 10.095, 10.129], [0.844, 10.207, 0.141], [8.078, 9.366, 7.275], [8.257, 10.288, 3.973], [8.285, 1.842, 6.462], [3.512, 0.954, 2.006], [9.055, 5.893, 0.55], [5.854, 9.252, 2.368], [2.517, 0.582, 6.012], [0.631, 2.228, 7.406], [4.476, 2.994, 0.48], [6.493, 10.181, 5.604], [4.554, 6.449, 4.723], [8.921, 5.127, 5.951], [9.535, 8.486, 9.612], [10.151, 3.569, 0.166], [9.816, 1.698, 2.468], [3.33, 6.065, 8.062], [1.561, 8.191, 4.37], [9.761, 7.604, 5.971], [8.848, 6.251, 3.627], [7.443, 2.493, 0.063], [6.893, 7.633, 0.267], [0.71, 9.203, 7.61], [3.186, 8.543, 9.215], [2.92, 8.656, 2.077], [5.85, 4.688, 6.578], [4.363, 6.078, 1.162], [1.828, 2.876, 1.646], [4.394, 3.717, 3.163], [5.44, 7.596, 7.273], [2.864, 8.184, 6.272], [2.512, 4.043, 9.388], [2.97, 3.428, 6.831], [10.264, 0.085, 5.416], [6.299, 5.741, 2.596], [4.794, 10.075, 7.442], [7.219, 7.11, 5.47], [0.965, 10.145, 2.959], [7.031, 3.822, 4.329]], "Si": [[8.739, 6.625, 5.202], [1.485, 8.631, 2.821]]}}, "run_times": ["melt and quench on the learned potential PET-MAD-S 1.6 (with VASP's single points, to correct its pressure), 6 runs (98 atoms): 4,483 to 6,555 s each on 4 vCPUs (AMD EPYC).", "r²SCAN+rVV10 relaxation in VASP, 6 runs (98 atoms): 171 to 435 s each on 16 vCPUs (AMD EPYC, Intel Xeon).", "r²SCAN response to a field in VASP, 4 runs (98 atoms): 378 to 953 s each on 16 vCPUs (AMD EPYC, Intel Xeon).", "r²SCAN+rVV10 force constants in VASP, 4 runs (98 atoms): 322 to 753 s each on 16 vCPUs (AMD EPYC, Intel Xeon).", "r²SCAN+rVV10 elastic constants in VASP, 5 runs (98 atoms): 548 to 1,049 s each on 16 vCPUs (AMD EPYC, Intel Xeon).", "HSE06 levels in VASP, 4 runs (98 atoms): 70 to 149 s each on 16 vCPUs (AMD EPYC, Intel Xeon).", "r²SCAN optical spectrum in VASP, 4 runs (98 atoms): 232 to 428 s each on 16 vCPUs (AMD EPYC, Intel Xeon).", "r²SCAN+rVV10 elastic constants in VASP, with no result: 816 s on 16 vCPUs (Intel Xeon)."]}